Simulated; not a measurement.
{"material": "amorphous SiO₂/largely crystalline HfO₂ with an oxide layer of 50% W and 50% Zr, at 10.9×10¹⁴ cations/cm²", "family": "thinner and thicker dipole layers between amorphous silica and largely crystalline hafnia", "design": {"dopant": "Zr", "codopant": "W", "share": 50, "cations": 12}, "added_cations_1e14_per_cm2": {"W": 5.44, "Zr": 5.44}, "method": "Learned potentials made this structure. NEP89 quenched the two films, and PET-MAD relaxed them, and then, with every mass set to 25 u, melted the middle of the stack at 5000 K, held it at 3200 K for 4.5 ps, cooled it to 1400 K in 9 ps and then to 100 K, and relaxed it. r²SCAN at 500 eV (PAW, Γ point, dipole correction) then relaxed it for up to 12 steps, towards 0.12 eV/Å. Atoms tagged 0 stayed where the potentials put them, and those tagged 2 moved as one body. The undoped stacks' and crystalline oxides' values were calculated beforehand in the DFT code, with the same PAW files. A threshold shift is the vacuum step of a blank, which is the same stack with a layer of HfO₂, less this stack's. The blank's layer has as many cations as this one. What HSE06 adds to the blank is taken from a blank with eight. No cell was tested for whether bonds still join the silica to the hafnia.", "check_against_measurements": "At this dose the method failed its check. With La, Al and Y, mean shifts from the blank were 0.37 V off, where predicting no shift gives 0.29, though the three came out in the measured order. From the stack with no layer, which wasn't the check's zero, they were 0.20 V off. The measured values were interpolated or scaled from other doses, and the other elements and quantities are unchecked at this one. No measured shift was compared for W. No measured shift was compared for Zr.", "limits": "There is no silicon channel, gate metal or fixed charge, and the layer was put at the interface by hand. The potentials have no explicit long-range electrostatics. PET-MAD's energies favour large dipoles more than r²SCAN's do, so it probably exaggerates differences between layers. The slab's free faces can set its gap. The melt's height is fixed by an assumed volume for each oxide, which the added thickness mostly repeats.", "note": "This is one small glass. Its step scatters from glass to glass by 0.6 to 1.2 V, depending on the layer, so only the mean of many is a prediction. A state's shares are as the DFT code divides it among the atoms, and another division would give other shares.", "zero_of_the_shifts": "The blank only adds HfO₂ to HfO₂, which should shift nothing, yet its vacuum step lies 0.41 ± 0.05 V from that of the stack with no layer, for an unknown cause. So the zero of these shifts is unsure by about that much, and those from the blank were mostly more negative than the measured ones. This layer's mean shift is negative from the blank and positive from the stack with no layer, so the calculation doesn't show which way it moves a threshold.", "threshold_shift_of_all_cells_V": {"mean": -0.16, "standard_error": 0.068, "cells": 128, "mean_from_the_stack_with_no_layer": 0.25}, "r2SCAN": {"vacuum_step_hafnia_less_silica_eV": -1.408, "slab_gap_eV": 3.279, "highest_filled_state_shares": {"Si": 0.0, "O": 0.95, "Hf": 0.04, "W": 0.0, "Zr": 0.0}, "lowest_empty_state_shares": {"Si": 0.0, "O": 0.35, "Hf": 0.03, "W": 0.48, "Zr": 0.15}, "threshold_shift_V": -0.176, "largest_force_left_eV_per_angstrom": 0.054, "dopants": {"W": {"effective_coordination_number": 4.39, "oxygen_bond_angstrom": 1.819, "share_of_its_oxygens_on_Si": 0.0, "share_of_its_oxygens_on_Hf": 0.39}, "Zr": {"effective_coordination_number": 5.42, "oxygen_bond_angstrom": 2.096, "share_of_its_oxygens_on_Si": 0.16, "share_of_its_oxygens_on_Hf": 0.31}}, "Si_O_Si_bridges": 45, "oxygens_on_one_Si": 6, "O_O_bonds": 0}, "structure_from_the_learned_potentials": {"cell_angstrom": [10.5, 10.5, 32.0], "elements": "Si Si O O O O O Si O O Si O O O Si O O O Si O O Si Si O O O O Si O O O O Si O Si O Si O Si O O O O O Si O Si Si Si O O Si Si O O O O O O Si O O O O O Si O Si Si O Si O O O O Hf O Hf Hf Hf O O O O O O Hf Hf Hf O O O Hf Hf Hf O O O O O Hf O O O O Hf Hf O O Hf O Hf O O O Hf Hf O O O Hf Hf O O Hf O Hf Hf O Hf O Hf O O O O O O O O O O O O O O O O O W O O O W O O Zr O O Zr O Zr O O O O O W O O W W Zr W O Zr O O O O Zr O O O O O", "tags": "000111010100000011001001000110110001111011011111100000000101101100010110222122122112112112122112112122221111222212121212121111222122111111112222111111111111111111111111111111111111111111", "positions_angstrom": [[7.484, 8.54, 6.386], [7.099, 0.85, 6.374], [1.597, 6.34, 6.043], [6.535, 8.217, 11.665], [4.446, 6.189, 11.309], [0.014, 1.036, 11.385], [4.735, 9.194, 9.052], [1.935, 9.012, 11.814], [6.748, 2.186, 5.508], [0.307, 9.087, 11.738], [2.865, 2.581, 6.51], [6.34, 3.605, 7.618], [8.898, 7.745, 6.432], [1.711, 3.65, 6.074], [1.023, 4.974, 6.685], [5.766, 0.5, 7.274], [2.494, 5.005, 12.58], [8.04, 5.545, 12.121], [5.43, 6.338, 6.149], [4.28, 2.982, 5.87], [5.468, 0.041, 12.109], [6.027, 9.98, 8.524], [9.657, 0.68, 8.204], [9.535, 3.387, 11.257], [5.428, 6.012, 7.764], [2.886, 7.628, 8.0], [1.308, 4.886, 8.287], [4.698, 3.171, 13.715], [2.07, 6.317, 10.237], [9.919, 5.189, 6.493], [6.703, 10.497, 9.886], [10.326, 4.951, 13.251], [6.574, 5.019, 8.401], [10.076, 2.051, 8.999], [5.82, 3.424, 6.077], [1.585, 2.879, 10.38], [6.741, 9.803, 11.378], [3.956, 2.0, 12.904], [2.813, 6.284, 11.673], [6.456, 7.503, 5.719], [3.675, 1.219, 10.415], [10.186, 5.672, 10.593], [7.07, 8.876, 7.934], [2.42, 7.628, 12.505], [5.026, 4.678, 10.983], [6.323, 4.837, 10.001], [9.5, 4.908, 11.848], [3.993, 0.713, 11.948], [9.749, 10.15, 11.066], [3.097, 2.569, 8.11], [2.08, 8.963, 5.914], [1.762, 10.338, 6.744], [2.645, 7.499, 6.395], [8.332, 1.097, 7.394], [2.472, 10.2, 8.188], [7.482, 9.965, 5.574], [10.321, 6.966, 8.444], [2.456, 8.88, 10.315], [4.007, 6.961, 5.706], [0.732, 5.965, 9.404], [2.771, 10.247, 12.45], [2.395, 1.121, 5.99], [9.571, 10.068, 9.425], [3.975, 3.791, 10.203], [0.201, 0.15, 7.074], [9.241, 6.435, 7.322], [7.943, 5.784, 8.014], [0.047, 2.387, 10.511], [3.154, 8.936, 8.922], [8.304, 10.069, 11.8], [3.039, 2.568, 9.732], [5.884, 4.93, 5.421], [5.649, 4.273, 24.562], [5.651, 7.774, 24.556], [8.177, 0.78, 24.756], [0.461, 7.898, 22.381], [8.174, 7.778, 24.753], [4.392, 0.773, 26.139], [0.416, 4.334, 22.483], [9.642, 4.276, 26.151], [2.922, 7.77, 24.746], [7.447, 1.855, 17.46], [6.862, 9.725, 23.026], [0.402, 0.786, 24.558], [4.164, 1.994, 19.646], [1.648, 4.599, 20.917], [4.394, 4.271, 26.145], [5.043, 0.836, 22.611], [6.815, 3.403, 16.267], [5.682, 2.525, 26.519], [3.098, 0.772, 21.724], [0.398, 4.274, 24.568], [9.642, 7.776, 26.14], [3.122, 3.006, 20.994], [8.126, 0.099, 21.685], [3.243, 2.519, 26.574], [3.108, 9.896, 19.017], [2.188, 6.453, 15.068], [0.434, 9.528, 26.502], [9.768, 9.671, 22.431], [1.811, 9.524, 25.035], [0.4, 7.772, 24.558], [2.926, 0.776, 24.749], [3.244, 9.521, 26.56], [6.859, 2.381, 22.913], [0.838, 0.691, 22.182], [5.895, 4.123, 22.189], [4.867, 6.975, 14.162], [8.493, 6.031, 26.573], [9.646, 0.777, 26.143], [5.653, 0.784, 24.56], [1.807, 2.524, 25.048], [2.922, 4.238, 18.83], [5.682, 9.524, 26.507], [1.17, 6.086, 23.011], [7.058, 6.026, 25.045], [5.996, 1.633, 19.128], [8.174, 4.277, 24.765], [1.119, 6.119, 18.477], [3.244, 6.026, 26.571], [3.09, 9.259, 21.079], [7.061, 9.528, 25.043], [6.108, 0.618, 20.954], [3.748, 6.808, 18.883], [5.982, 8.047, 22.19], [1.527, 2.628, 22.797], [4.391, 7.771, 26.135], [1.806, 6.021, 25.047], [8.495, 9.527, 26.571], [8.798, 2.961, 20.301], [0.433, 6.028, 26.519], [7.058, 2.527, 25.05], [1.769, 9.395, 22.902], [1.281, 4.26, 16.376], [8.868, 8.681, 18.51], [7.591, 8.71, 20.972], [8.32, 0.904, 19.698], [4.411, 9.295, 22.664], [5.184, 2.966, 17.39], [9.573, 7.171, 21.184], [8.495, 2.526, 26.579], [5.682, 6.025, 26.511], [0.434, 2.523, 26.522], [2.923, 4.272, 24.762], [2.058, 7.393, 20.928], [1.381, 1.939, 20.122], [1.125, 9.984, 20.53], [6.856, 5.221, 14.85], [0.164, 0.182, 18.149], [2.421, 5.904, 19.621], [9.323, 0.486, 15.9], [6.317, 10.102, 18.284], [8.59, 1.848, 13.526], [1.713, 0.63, 18.885], [9.182, 4.358, 21.636], [9.79, 3.348, 18.668], [10.024, 4.829, 17.405], [5.348, 4.184, 12.525], [9.187, 5.973, 18.961], [5.338, 8.304, 18.431], [6.731, 6.958, 19.372], [8.509, 0.146, 17.82], [4.884, 8.379, 20.46], [4.326, 4.693, 21.088], [7.695, 5.016, 17.165], [0.791, 2.436, 14.282], [6.5, 6.084, 22.676], [8.456, 7.414, 19.698], [6.658, 7.589, 16.85], [5.914, 2.704, 14.643], [9.646, 1.953, 14.848], [3.831, 6.839, 15.607], [1.489, 4.492, 14.233], [7.71, 6.511, 15.865], [2.365, 1.667, 17.516], [3.25, 3.485, 17.01], [4.37, 2.751, 22.594], [4.033, 8.272, 16.678], [6.803, 3.252, 20.262], [9.495, 6.497, 16.145], [6.616, 6.661, 12.89], [9.043, 3.361, 15.826], [3.495, 3.69, 14.757], [7.712, 7.54, 14.309], [9.569, 1.659, 21.748], [4.303, 5.441, 16.578]]}, "structure_after_r2SCAN": {"cell_angstrom": [10.5, 10.5, 32.0], "elements": "Si Si O O O O O Si O O Si O O O Si O O O Si O O Si Si O O O O Si O O O O Si O Si O Si O Si O O O O O Si O Si Si Si O O Si Si O O O O O O Si O O O O O Si O Si Si O Si O O O O Hf O Hf Hf Hf O O O O O O Hf Hf Hf O O O Hf Hf Hf O O O O O Hf O O O O Hf Hf O O Hf O Hf O O O Hf Hf O O O Hf Hf O O Hf O Hf Hf O Hf O Hf O O O O O O O O O O O O O O O O O W O O O W O O Zr O O Zr O Zr O O O O O W O O W W Zr W O Zr O O O O Zr O O O O O", "tags": "000111010100000011001001000110110001111011011111100000000101101100010110222122122112112112122112112122221111222212121212121111222122111111112222111111111111111111111111111111111111111111", "positions_angstrom": [[7.484, 8.54, 6.386], [7.099, 0.85, 6.374], [1.597, 6.34, 6.043], [6.585, 8.256, 11.539], [4.48, 6.281, 11.195], [0.029, 1.075, 11.386], [4.735, 9.194, 9.052], [1.954, 9.091, 11.814], [6.748, 2.186, 5.508], [0.326, 9.142, 11.766], [2.865, 2.581, 6.51], [6.34, 3.605, 7.618], [8.898, 7.745, 6.432], [1.711, 3.65, 6.074], [1.023, 4.974, 6.685], [5.766, 0.5, 7.274], [2.578, 5.096, 12.496], [8.094, 5.566, 12.075], [5.43, 6.338, 6.149], [4.28, 2.982, 5.87], [5.492, 0.059, 12.097], [6.027, 9.98, 8.524], [9.657, 0.68, 8.204], [9.584, 3.445, 11.209], [5.428, 6.012, 7.764], [2.886, 7.628, 8.0], [1.308, 4.886, 8.287], [4.78, 3.289, 13.664], [2.106, 6.392, 10.176], [9.919, 5.189, 6.493], [6.71, 10.552, 9.858], [10.394, 5.026, 13.22], [6.574, 5.019, 8.401], [10.076, 2.051, 8.999], [5.82, 3.424, 6.077], [1.613, 2.892, 10.372], [6.766, 9.852, 11.342], [4.057, 2.073, 12.898], [2.865, 6.383, 11.595], [6.456, 7.503, 5.719], [3.723, 1.27, 10.418], [10.255, 5.735, 10.603], [7.07, 8.876, 7.934], [2.467, 7.698, 12.461], [5.028, 4.751, 10.928], [6.353, 4.856, 9.994], [9.558, 4.949, 11.823], [4.038, 0.775, 11.952], [9.762, 10.188, 11.074], [3.097, 2.569, 8.11], [2.08, 8.963, 5.914], [1.762, 10.338, 6.744], [2.645, 7.499, 6.395], [8.332, 1.097, 7.394], [2.472, 10.2, 8.188], [7.482, 9.965, 5.574], [10.321, 6.966, 8.444], [2.452, 8.95, 10.313], [4.007, 6.961, 5.706], [0.761, 5.992, 9.384], [2.799, 10.324, 12.455], [2.395, 1.121, 5.99], [9.584, 10.078, 9.436], [3.98, 3.849, 10.168], [0.201, 0.15, 7.074], [9.241, 6.435, 7.322], [7.943, 5.784, 8.014], [0.074, 2.411, 10.491], [3.154, 8.936, 8.922], [8.313, 10.14, 11.798], [3.066, 2.598, 9.724], [5.884, 4.93, 5.421], [5.81, 4.83, 24.352], [5.813, 8.331, 24.345], [8.338, 1.337, 24.546], [0.639, 8.432, 22.175], [8.335, 8.335, 24.543], [4.554, 1.33, 25.929], [0.574, 4.876, 22.281], [9.804, 4.833, 25.941], [3.084, 8.327, 24.536], [7.615, 2.223, 17.272], [7.018, 10.267, 22.818], [0.563, 1.343, 24.348], [4.306, 2.475, 19.4], [1.796, 5.103, 20.726], [4.555, 4.828, 25.934], [5.199, 1.369, 22.409], [6.996, 3.749, 16.067], [5.844, 3.082, 26.309], [3.256, 1.295, 21.503], [0.56, 4.831, 24.358], [9.804, 8.334, 25.93], [3.268, 3.496, 20.747], [8.299, 0.547, 21.467], [3.404, 3.076, 26.364], [3.235, 10.335, 18.83], [2.275, 6.721, 14.959], [0.596, 10.085, 26.292], [9.937, 10.172, 22.255], [1.972, 10.081, 24.825], [0.562, 8.329, 24.347], [3.088, 1.334, 24.538], [3.405, 10.078, 26.35], [7.006, 2.948, 22.698], [0.992, 1.22, 21.997], [6.025, 4.659, 21.968], [4.941, 7.19, 13.983], [8.654, 6.589, 26.362], [9.807, 1.334, 25.932], [5.815, 1.341, 24.35], [1.968, 3.081, 24.838], [3.072, 4.679, 18.692], [5.844, 10.082, 26.296], [1.344, 6.624, 22.806], [7.22, 6.583, 24.834], [6.156, 2.082, 18.93], [8.336, 4.834, 24.555], [1.312, 6.573, 18.306], [3.406, 6.583, 26.36], [3.267, 9.768, 20.89], [7.223, 10.085, 24.833], [6.252, 1.112, 20.762], [3.954, 7.236, 18.688], [6.145, 8.568, 21.993], [1.668, 3.162, 22.59], [4.553, 8.328, 25.924], [1.968, 6.578, 24.837], [8.657, 10.084, 26.361], [8.924, 3.427, 20.126], [0.594, 6.585, 26.308], [7.22, 3.084, 24.84], [1.951, 9.926, 22.705], [1.447, 4.585, 16.287], [9.046, 9.069, 18.375], [7.758, 9.174, 20.787], [8.446, 1.362, 19.505], [4.58, 9.829, 22.461], [5.401, 3.393, 17.238], [9.741, 7.629, 21.037], [8.656, 3.083, 26.368], [5.844, 6.582, 26.301], [0.596, 3.08, 26.311], [3.084, 4.83, 24.552], [2.256, 7.886, 20.722], [1.526, 2.399, 19.92], [1.272, 10.445, 20.369], [6.948, 5.51, 14.739], [0.272, 0.609, 17.996], [2.616, 6.384, 19.463], [9.449, 0.756, 15.748], [6.448, 10.509, 18.122], [8.714, 2.107, 13.404], [1.828, 1.052, 18.713], [9.343, 4.838, 21.422], [9.948, 3.759, 18.5], [10.214, 5.234, 17.268], [5.374, 4.312, 12.471], [9.359, 6.377, 18.806], [5.504, 8.707, 18.241], [6.885, 7.365, 19.257], [8.636, 0.513, 17.658], [5.044, 8.858, 20.263], [4.444, 5.245, 20.864], [7.9, 5.364, 16.99], [0.972, 2.621, 14.193], [6.654, 6.611, 22.475], [8.614, 7.803, 19.553], [6.882, 7.966, 16.71], [6.052, 2.899, 14.545], [9.786, 2.221, 14.713], [3.923, 7.152, 15.448], [1.603, 4.676, 14.176], [7.877, 6.848, 15.717], [2.501, 2.037, 17.324], [3.44, 3.819, 16.937], [4.517, 3.285, 22.353], [4.203, 8.617, 16.468], [6.942, 3.731, 20.034], [9.66, 6.867, 15.958], [6.679, 6.72, 12.799], [9.223, 3.662, 15.661], [3.614, 3.866, 14.695], [7.817, 7.749, 14.1], [9.716, 2.132, 21.539], [4.433, 5.776, 16.421]]}, "run_times": ["melt and quench of 2 cells with the learned potential PET-MAD, 64 runs (186 atoms): 4,592 to 6,851 s each on 4 vCPUs (AMD EPYC).", "r²SCAN relaxation, 128 runs (186 atoms): 148 to 1,033 s each on 16 vCPUs (AMD EPYC, Intel Xeon).", "HSE06 single point, 4 runs (186 atoms): 611 to 1,264 s each on 16 vCPUs (AMD EPYC, Intel Xeon)."]}